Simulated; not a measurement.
{"formula": "SrCaAuP", "space_group": "F-43m", "property": "refractive index and optical absorption", "method": {"name": "r²SCAN by independent particles, moved to HSE06's gap, without excitons, local fields, phonons or spin–orbit coupling", "program": "dft", "known_error": "In our tests on 54 crystals with direct gaps over 1.2 eV, it missed the refractive index measured below the gap by 3% on average, while Abbe numbers were about a quarter too high, and absorption near the edge was often only half the measured."}, "notes": ["If p, d or f levels of Au form a band edge, spin–orbit coupling mixes them, which can brighten a weak or forbidden transition, though not one that parity forbids."], "caution": "Some of these results are doubtful; see the notes after them.", "values": {"refractive_index_at_long_wavelengths": 4.53, "electronic_permittivity": 20.6, "refractive_index_at_589_nm": 3.01, "abbe_number": null, "onset_of_direct_absorption_at_1_per_μm_eV": 1.01, "onset_above_band_gap_eV": 0.22, "onset_of_direct_absorption_at_10_per_μm_eV": 1.16, "direct_absorption_at_589_nm_per_μm": 37, "efficiency_of_an_ideal_solar_cell_0.5_μm_thick_by_direct_absorption_percent": 22.3}, "structure": {"cell": {"a": 7.328}, "sites": [["Sr", "4a", 0, 0, 0], ["Ca", "4b", 0.5, 0.5, 0.5], ["Au", "4c", 0.25, 0.25, 0.25], ["P", "4d", 0.75, 0.75, 0.75]], "relaxed_in": "r²SCAN", "starting_structure": "a calculated one from the Alexandria database"}, "ground_state": {"method": "r²SCAN", "program": "dft", "energy_above_hull_meV_per_atom": 124, "magnetic_order": "none"}, "notes_on_the_results": {"notes": ["Every transition is moved down by 0.06 eV, which makes the least direct gap 0.99 eV, as in HSE06. The band gap in HSE06 is 0.79 eV, and without phonons nothing is absorbed between the two.", "The transition across r²SCAN's least direct gap, at L, is weak: its Kane energy 2|p|²/m is 0.11 eV, as a mean over polarisations. The first transition at that point whose mean Kane energy is 1 eV or more lies 0.03 eV higher.", "Up to 8 eV, the mean ε₂, smoothed by 0.1 eV, has peaks of 47 at 1.3 eV, 19 at 2.5 eV and 8.5 at 6.2 eV.", "Light of 589 nm lies above the direct gap, so the index there is the real part of a complex one, which we haven't tested and which can change fast with the wavelength. The index rises by 0.4664 from 656 to 486 nm, for an Abbe number of 4.3, which doesn't count, since the crystal absorbs at or near those wavelengths.", "Sunlight (AM1.5G) offers 54.8 mA/cm² above the band gap of 0.79 eV, of which a film 500 nm thick on a mirror, with no reflection at its front, absorbs 47.7 by direct transitions. With only the radiative loss of a perfect absorber with that gap, a film's efficiency would be 22.3%.", "Spin–orbit coupling, which is left out, narrows the least direct gap by 0.28 eV, and may move the onsets by as much. A solar cell's efficiency could be far from this one.", "The onsets share the error of HSE06's gap. In our tests on 27 semiconductors to which it gave under 1 eV, HSE06 missed the measured gap by 0.2 eV on average.", "The remaining notes are on the crystal's structure and ground state.", "At its size, the gap in r²SCAN is typically 20 to 40% too narrow, by our tests, and can be under half the real one."]}, "run_times": {"this_property": ["HSE06 single point with band energies (4 atoms, 6×6×6 k-mesh, bands at 2 k-points): 13 s on 16 vCPUs (AMD EPYC).", "r²SCAN single point with independent-particle optics (4 atoms, 7×7×7 k-mesh, 51 bands, k·p interpolation between the k-points): 19 s on 4 vCPUs (AMD EPYC).", "r²SCAN single point with independent-particle optics (4 atoms, 7×7×7 k-mesh, 1 k-point for the optics, 17 empty bands): 8 s on 4 vCPUs (AMD EPYC).", "Together these used 5.3 vCPU-minutes."]}}